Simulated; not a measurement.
{"formula": "RhPt6Sn", "space_group": "P4/mmm", "property": "magnetic ground state among collinear orders", "method": {"name": "r²SCAN", "program": "dft", "known_error": "On metals with no moment on V to Ni or in an f shell in our tests, it told rightly whether a magnet has a net moment or is an antiferromagnet in 4 of 7, gave moments to 7 of 18 that have no magnetic order, and made weak magnets' moments several times too large. Its competing phases and elements may have used any of our builds. Put on one zero, their energies agreed within 0.13 meV per atom in nine of ten, but about one magnetic run in fifty ended in another state."}, "notes": ["The moments are spins alone, and a site's is that within a sphere whose radius is about 0.4 of its atom's shortest bond.", "A label such as Pt1 counts that element's sites, in the structure's order.", "The values with spin–orbit coupling rest on a further run, with no atom moved and the spins started along c. All the others leave it out.", "The magnetic orders were compared without spin–orbit coupling, which is strong on Rh, and can change which is lowest.", "r²SCAN can give a metal moments that are too large, or that the real one lacks, and can choose the wrong order."], "caution": "Some of these results are doubtful; see the notes after them.", "values": {"magnetic_order": "antiferromagnetic", "kind_of_order_is_decided_in_this_method": true, "net_moment_μB_per_formula_unit": 0.0, "site_moments_μB": {"Rh": [1.12, -1.12], "Pt1": [0.28, -0.28], "Pt3": [0.23, -0.23]}, "with_spin_orbit": {"sizes_of_spin_moments_μB": {"Rh": 0.89, "Pt": {"from": 0.0, "to": 0.17}}}, "without_it_on_the_same_k_points": {"sizes_of_spin_moments_μB": {"Rh": 1.01, "Pt": {"from": 0.0, "to": 0.23}}}, "list_of_orders": [{"order": "the ground state's order (spins opposed in none of the Rh–Rh pairs at 3.97 Å and all at 7.93 Å)", "energy_meV_per_magnetic_atom": -34}, {"order": "parallel spins (0.8 μB on Rh)", "energy_meV_per_magnetic_atom": 0}, {"order": "spins opposed in all of the Rh–Rh pairs at 3.97 Å and all at 7.93 Å", "energy_meV_per_magnetic_atom": 0.5}, {"order": "spins opposed in all of the Rh–Rh pairs at 3.97 Å and none at 7.93 Å (0.8 μB on Rh)", "energy_meV_per_magnetic_atom": 19.0}]}, "structure": {"cell": {"a": 3.974, "c": 7.939}, "sites": [["Rh", "1a", 0, 0, 0], ["Pt", "1c", 0.5, 0.5, 0], ["Pt", "1d", 0.5, 0.5, 0.5], ["Pt", "4i", 0, 0.5, 0.2436], ["Sn", "1b", 0, 0, 0.5]], "relaxed_in": "r²SCAN", "starting_structure": "a calculated one from the Alexandria database"}, "ground_state": {"method": "r²SCAN", "program": "dft", "energy_above_hull_meV_per_atom": 51}, "notes_on_the_results": {"notes": ["By their coarse meshes of k-points, the list's energies can be several meV off.", "Spins are parallel out to 5.62 Å, and opposed in 1/3 of the Rh–Rh pairs at 7.94 Å and in half at 8.88 Å. The spins form alternating (001) layers, 7.9 Å apart.", "This is the lowest state found from seven collinear starts. The list's distances and energies, per Rh, are from rougher runs with fewer k-points, on the structure relaxed from parallel spins. With the two compared states relaxed and with the full k-points, this state lies 32 meV per Rh below parallel spins. The list leaves out further states, from +28 up."]}}